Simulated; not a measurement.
{"formula": "AgPdP2O7", "space_group": "C2", "property": "a calculation that gave no result", "of": {"calculation": "a fit to the energies of spin orders", "settings": {"transition": "Néel"}}, "method": {"name": "a fit to the energies of spin orders, for the crystal as relaxed in r²SCAN", "program": "The DFT code for the ground state"}, "notes": ["The remaining notes are on the crystal's structure and ground state.", "r²SCAN can choose the wrong magnetic order, or give one to a crystal that really has none."], "caution": "The crystal's structure or ground state is in some doubt; see the notes after the results.", "structure": {"cell": {"a": 6.896, "b": 8.82, "c": 4.496, "beta": 104.25}, "sites": [["Ag", "2a", 0, 0, 0], ["Pd", "2a", 0, 0.3873, 0], ["P", "4c", 0.2039, 0.7105, 0.4167], ["O", "2b", 0, 0.7585, 0.5], ["O", "4c", 0.1361, 0.2023, 0.2756], ["O", "4c", 0.1861, 0.5582, 0.2613], ["O", "4c", 0.2418, 0.8448, 0.2242]], "relaxed_in": "r²SCAN", "starting_structure": "a calculated one from the Open Quantum Materials Database"}, "ground_state": {"method": "r²SCAN", "program": "dft", "energy_above_hull_meV_per_atom": 40, "magnetic_order": "antiferromagnetic"}, "notes_on_the_results": {"notes": ["The calculation in r²SCAN gave no ordering temperature. The couplings were to be fitted to the energies of collinear orders. 15 runs were made, in cells of up to 22 atoms, of which 10 are left out, for moments that changed their sizes or directions. The k-meshes have 80 to 160 points. That leaves too few to fix the couplings, so there are no values. Spins that turn over or change size with their order don't follow a Heisenberg model.", "The remaining notes are on the crystal's structure and ground state.", "Without a U, the gap in r²SCAN of a compound with moments on an open d shell can be several times too narrow."]}, "run_times": {"this_calculation": ["r²SCAN single point, 13 runs (22 atoms, spin-polarised): from 14 s to 29 s (both of those: 80 k-points) on 16 vCPUs (AMD EPYC), summing to 3.8 min.", "r²SCAN single point, 2 runs (11 atoms, 160 k-points, spin-polarised): 23 to 29 s each on 4 vCPUs (AMD EPYC).", "Together these used 65 vCPU-minutes."]}}